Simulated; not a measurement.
{"formula": "Ca3Al2O6", "space_group": "I4/mmm", "property": "surface energy and band edges", "of": {"face": "(0 0 1)", "termination": "O, with Ca at 0.26 Å beneath it as cut"}, "method": {"name": "r²SCAN on a slab, with HSE06 for the band edges that are marked so", "program": "dft", "known_error": "In our tests on ten faces, ionisation energies were on average 0.4 eV off in HSE06 and 0.8 in r²SCAN, and up to 1.1 and 1.7 too low (MgO), and seven faces' affinities 0.3 and 0.4 eV off on average, and up to 0.9 and 1.2; the surface energy is untested."}, "notes": ["The cut breaks 15.0 Ca–O (2.27 Å) bonds per nm², for the two new faces together.", "The slab is bare and stoichiometric. A learned potential (PET-OMat) chose its cut and starting positions, from which r²SCAN relaxed it, with its middle held. A reconstruction may have been missed.", "The remaining notes are on the crystal's structure and ground state.", "The gap in r²SCAN is typically 20 to 30% too narrow, by our tests."], "structure": {"cell": {"a": 3.655, "c": 18.892}, "sites": [["Ca", "2a", 0, 0, 0], ["Ca", "4e", 0, 0, 0.1829], ["Al", "4e", 0, 0, 0.3975], ["O", "4e", 0, 0, 0.3031], ["O", "8g", 0, 0.5, 0.0832]], "relaxed_in": "r²SCAN", "starting_structure": "a calculated one from the Open Quantum Materials Database", "slab": {"atoms": 33, "thickness_A": 28.3, "surface_cell": {"a": 3.65, "b": 3.65, "gamma": 90.0}}}, "values": {"surface_energy_J_per_m2": 1.01, "ionisation_energy_eV": 4.41, "electron_affinity_eV": 1.2, "ionisation_energy_hse06_eV": 5.14, "electron_affinity_hse06_eV": 0.93, "gap_at_face_eV": 3.21, "tensile_surface_stress_averaged_over_directions_N_per_m": 2.2, "outer_atoms_move_out_from_slab_middle_A": {"O": 0.0}}, "ground_state": {"method": "r²SCAN", "program": "dft", "energy_above_hull_meV_per_atom": 42, "magnetic_order": "none"}, "run_times": {"this_property": ["The learned potential PET-OMat, first guess at the structure, which DFT may not use (11 atoms): 9 s on 4 vCPUs (AMD EPYC).", "The learned potential PET-OMat, screening and relaxations of candidate slabs, 3 runs (at most 128 atoms): from 50 s (1 face) to 4.7 min (13 faces) on 16 vCPUs, summing to 8.9 min.", "r²SCAN relaxation in a fixed cell (22 atoms, 25 k-points, cell with vacuum, 4 steps): 19 s on 4 vCPUs (Intel Xeon Platinum 8488C).", "r²SCAN single point, 3 runs: from 6 s (11 atoms, 108 k-points) to 22 s (22 atoms, 36 k-points, cell with vacuum) on 4 vCPUs, summing to 35 s.", "r²SCAN relaxation in a fixed cell, 5 runs (cell with vacuum): from 7 s (33 atoms, 25 k-points, 2 steps) to 73 s (66 atoms, 10 k-points, 7 steps) on 16 vCPUs (AMD EPYC), summing to 2.5 min.", "r²SCAN single point, 5 runs: from 10 s (22 atoms, 16 k-points, cell with vacuum) to 45 s (44 atoms, 8 k-points, cell with vacuum) on 4 vCPUs (AMD EPYC), summing to 2.0 min.", "r²SCAN single point, 5 runs (cell with vacuum): from 15 s (33 atoms, 18 k-points) to 35 s (66 atoms, 12 k-points) on 16 vCPUs (AMD EPYC), summing to 2.0 min.", "r²SCAN single point with band energies, 3 runs (cell with vacuum): from 15 s (33 atoms, 36 k-points, bands at 23 k-points) to 71 s (66 atoms, 12 k-points, bands at 24 k-points) on 16 vCPUs (AMD EPYC), summing to 2.2 min.", "r²SCAN single point with band energies, 2 runs (11 atoms, bands at 1 k-point): 6 s (49 k-points) and 6 s (64 k-points) on 4 vCPUs (AMD EPYC).", "HSE06 single point with band energies (11 atoms, 49 k-points, bands at 1 k-point): 6 s on 16 vCPUs (AMD EPYC).", "HSE06 single point, 3 runs (cell with vacuum): from 17 s (22 atoms, 16 k-points) to 79 s (44 atoms, 8 k-points) on 16 vCPUs (AMD EPYC), summing to 2.4 min.", "Together these used 5.0 vCPU-hours.", "These runs were for 3 cuts of its faces together."]}}